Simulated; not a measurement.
{"formula": "CuC3N7H4", "space_group": "P-1", "property": "one free layer's structure and bands, and the energy to peel it off the crystal", "method": {"name": "r²SCAN+rVV10, with HSE06 for the gap that is marked so", "program": "dft", "known_error": "Layers with moments or a Hubbard U are all but untested against measurement, and in our tests of r²SCAN+rVV10 on others its exfoliation energies lay within the wide scatter of measurements for three crystals and 35% under the one measurement for a fourth, the gaps of 11 monolayers were on average a fifth narrower than tunnelling spectra give on a substrate (which itself narrows them), and the ionisation energies of three dichalcogenides were within 0.15 eV of the usual values on a substrate, so that with the narrow gaps their affinities came out 0.4 to 0.6 eV too large, while wide-gap BN's ionisation energy was 1.5 eV too small. Those tests were all without HSE06."}, "notes": ["Energies are for each Å² that the layer has in the crystal.", "The gap is called direct or indirect in the zone of the layer's magnetic cell.", "Here k is in the reciprocal vectors of the layer's cell.", "The layer's values leave out spin–orbit coupling.", "The free layer keeps the order of spins that it has within the crystal, and no other was tried.", "The shortest contact between the crystal's layers is N–H.", "The layer was relaxed with about 14 Å of vacuum between its images, keeping its symmetry, and wasn't tested for distortions or unstable vibrations.", "The space group and the ground state are the bulk crystal's, as are the sizes of the errors in the later notes, though their warnings about the method hold for the layer too.", "The remaining notes are on the crystal's structure and ground state.", "r²SCAN makes azides too stable beside N₂. So an azide can seem stable though the real one would release energy by giving off N₂.", "Without a U, the gap in r²SCAN+rVV10 of a compound with moments on an open d shell can be several times too narrow.", "r²SCAN+rVV10 can choose the wrong magnetic order, or give one to a crystal that really has none."], "caution": "Some of these results are doubtful; see the notes after them.", "values": {"exfoliation_energy_meV_per_Å2": null, "layer_band_gap_eV": null, "layer_spacing_in_the_crystal_Å": 7.08, "shortest_contact_between_layers_Å": 2.46}, "structure": {"free_layer": {"layer_group_in_its_standard_setting": "p-1", "cell": {"a": 9.053, "b": 10.107, "gamma": 113.08}, "columns": ["element", "x", "y", "height_Å", "moment_within_its_sphere_μB"], "atoms": [["Cu", 0.1791, 0.0843, -0.481, 0.56], ["Cu", 0.6791, 0.5843, -0.481, -0.56], ["Cu", 0.3209, 0.4157, 0.481, 0.56], ["Cu", 0.8209, 0.9157, 0.481, -0.56], ["C", 0.4011, 0.003, -2.711, 0.0], ["C", 0.9011, 0.503, -2.711, 0.0], ["C", 0.4484, 0.0014, -1.289, 0.0], ["C", 0.9484, 0.5014, -1.289, 0.0], ["C", 0.0718, 0.4575, -0.961, 0.0], ["C", 0.5718, 0.9576, -0.961, 0.0], ["C", 0.4282, 0.0425, 0.961, 0.0], ["C", 0.9282, 0.5424, 0.961, 0.0], ["C", 0.0516, 0.4986, 1.289, 0.0], ["C", 0.5516, 0.9986, 1.289, 0.0], ["C", 0.0989, 0.497, 2.711, 0.0], ["C", 0.5989, 0.997, 2.711, 0.0], ["N", 0.3733, 0.6594, -2.644, 0.0], ["N", 0.8733, 0.1594, -2.644, 0.0], ["N", 0.0319, 0.8512, -2.442, -0.04], ["N", 0.5319, 0.3512, -2.442, 0.04], ["N", 0.404, 0.3035, -2.011, -0.01], ["N", 0.904, 0.8035, -2.011, 0.01], ["N", 0.4151, 0.6239, -1.679, 0.0], ["N", 0.9151, 0.1239, -1.679, 0.0], ["N", 0.2706, 0.2607, -1.55, 0.04], ["N", 0.7706, 0.7607, -1.55, -0.04], ["N", 0.4581, 0.5876, -0.647, 0.0], ["N", 0.9582, 0.0876, -0.647, 0.0], ["N", 0.3764, 0.043, -0.289, 0.05], ["N", 0.8764, 0.543, -0.289, -0.05], ["N", 0.1236, 0.457, 0.289, 0.05], ["N", 0.6236, 0.957, 0.289, -0.05], ["N", 0.0418, 0.9124, 0.647, 0.0], ["N", 0.5418, 0.4124, 0.647, 0.0], ["N", 0.2294, 0.2393, 1.55, 0.04], ["N", 0.7294, 0.7393, 1.55, -0.04], ["N", 0.0849, 0.8761, 1.679, 0.0], ["N", 0.5849, 0.3761, 1.679, 0.0], ["N", 0.096, 0.1965, 2.011, -0.01], ["N", 0.596, 0.6965, 2.011, 0.01], ["N", 0.4681, 0.6488, 2.442, -0.04], ["N", 0.9681, 0.1488, 2.442, 0.04], ["N", 0.1267, 0.8406, 2.644, 0.0], ["N", 0.6267, 0.3406, 2.644, 0.0], ["H", 0.0069, 0.5662, -3.297, 0.0], ["H", 0.5069, 0.0662, -3.297, 0.0], ["H", 0.3528, 0.8937, -3.107, 0.0], ["H", 0.8528, 0.3937, -3.107, 0.0], ["H", 0.3099, 0.0468, -2.824, 0.0], ["H", 0.8099, 0.5468, -2.824, 0.0], ["H", 0.1296, 0.4202, -1.736, 0.0], ["H", 0.6296, 0.9202, -1.736, 0.0], ["H", 0.3704, 0.0798, 1.736, 0.0], ["H", 0.8704, 0.5798, 1.736, 0.0], ["H", 0.1901, 0.4532, 2.824, 0.0], ["H", 0.6901, 0.9532, 2.824, 0.0], ["H", 0.1472, 0.6063, 3.107, 0.0], ["H", 0.6472, 0.1063, 3.107, 0.0], ["H", 0.4931, 0.9338, 3.297, 0.0], ["H", 0.9931, 0.4338, 3.297, 0.0]], "relaxed_in": "r²SCAN+rVV10"}, "bulk_crystal": {"cell": {"a": 5.827, "b": 7.331, "c": 8.169, "alpha": 75.57, "beta": 74.93, "gamma": 82.43}, "sites": [["Cu", "2i", 0.2279, 0.4698, 0.0796], ["C", "2i", 0.1117, 0.4134, 0.6244], ["C", "2i", 0.2019, 0.3875, 0.4557], ["C", "2i", 0.4213, 0.2654, 0.4072], ["N", "2i", 0.0002, 0.312, 0.0514], ["N", "2i", 0.0552, 0.8399, 0.8574], ["N", "2i", 0.0852, 0.4767, 0.3328], ["N", "2i", 0.1142, 0.984, 0.7739], ["N", "2i", 0.4071, 0.9014, 0.1969], ["N", "2i", 0.4399, 0.7786, 0.1285], ["N", "2i", 0.4732, 0.6484, 0.0569], ["H", "2i", 0.1965, 0.3405, 0.7283], ["H", "2i", 0.3861, 0.1592, 0.3455], ["H", "2i", 0.489, 0.194, 0.5208], ["H", "2i", 0.4415, 0.6497, 0.6881]], "relaxed_in": "r²SCAN+rVV10", "starting_structure": "a measured one from the Crystallography Open Database"}}, "ground_state": {"method": "r²SCAN+rVV10", "program": "dft", "energy_above_hull_meV_per_atom": 400, "magnetic_order": "antiferromagnetic"}, "notes_on_the_results": {"notes": ["The state of the free layer is in doubt, since its cell was still changing at our limit on its steps. So the relaxed layer's figures are unreliable, and none is given as a value. Its structure is given as its runs left it.", "The layer changes its shape when it's freed, with atoms moving by up to 2.8 Å.", "The layer's gap comes out indirect, with its valence top at k = (0, 0.5) and its conduction bottom at Γ, but by under 0.1 eV, too little for the method to settle.", "In HSE06, by the DFT code, at the same positions and without spin–orbit coupling, the layer's gap is 2.79 eV. The crystal's gap in HSE06 is 2.49 eV.", "The cell given is the layer's magnetic one, with 2 times the area of its chemical cell."]}, "run_times": {"this_property": ["r²SCAN+rVV10 single point, 11 runs (60 atoms, spin-polarised): from 33 s (12 k-points, cell with vacuum) to 63 s (72 k-points) on 16 vCPUs (AMD EPYC), summing to 8.9 min.", "r²SCAN+rVV10 relaxation in a fixed cell, 14 runs (60 atoms, spin-polarised): from 43 s (12 k-points, cell with vacuum, 5 steps) to 4.7 min (12 k-points, cell with vacuum, 35 steps) on 16 vCPUs (AMD EPYC), summing to 25 min.", "r²SCAN+rVV10 single point with band energies, 2 runs (60 atoms, 9 k-points, spin-polarised, cell with vacuum): 2.0 min (bands at 37 k-points) and 2.5 min (bands at 45 k-points) on 16 vCPUs (AMD EPYC).", "HSE06 single point with band energies, 2 runs (60 atoms, spin-polarised): 89 s (18 k-points, bands at 3 k-points) and 1.9 min (4 k-points, bands at 2 k-points, cell with vacuum) on 32 vCPUs (AMD EPYC).", "Together these used 12 vCPU-hours."]}}